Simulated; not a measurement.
{"formula": "LaGaSe3", "space_group": "C2/m", "property": "band gap", "method": {"name": "HSE06, without phonons or spin–orbit coupling, but for the values that name the coupling", "program": "dft", "known_error": "In our tests on 150 semiconductors to which it gave 1 to 4 eV, HSE06 missed the measured gap by 0.3 eV on average, and was up to about 1 eV too narrow in ionic ones."}, "notes": ["HSE06's band edges were sought on its k-mesh, at points where the ground state's bands lie at or near their edges, and where its own levels pointed to a narrower gap. So a place that symmetry doesn't fix is usually taken from those bands, and is only rough.", "Coordinates of k are in the reciprocal axes of the conventional cell."], "structure": {"cell": {"a": 12.742, "b": 9.222, "c": 4.478, "beta": 90.58}, "sites": [["La", "4i", 0.2296, 0, 0.7603], ["Ga", "4g", 0, 0.3148, 0], ["Se", "4i", 0.3977, 0, 0.2577], ["Se", "8j", 0.1397, 0.1982, 0.2567]], "relaxed_in": "r²SCAN+rVV10", "starting_structure": "a calculated one from the Alexandria database"}, "values": {"band_gap_eV": 1.93, "gap_type": "indirect", "valence_top_at": "zone-boundary point k = (1, 0, 0)", "conduction_bottom_at": "near k = (0.09, 0, 0.02)", "least_direct_gap_eV": 1.98, "least_direct_gap_at": "Γ", "band_gap_with_spin_orbit_eV": 1.89}, "ground_state": {"method": "r²SCAN+rVV10", "program": "dft", "energy_above_hull_meV_per_atom": 66, "band_gap_eV": 1.5, "magnetic_order": "none"}, "notes_on_the_results": {"notes": ["The gap with spin–orbit coupling is HSE06's, less the 0.04 eV that the coupling takes from the gap in r²SCAN on this structure.", "The remaining notes are on the crystal's structure and ground state.", "Another structure of this formula, one from Alexandria in space group P2_1/c, lies 66 meV per atom below the crystal."]}, "run_times": {"this_property": ["HSE06 single point with band energies (10 atoms, 36 k-points, bands at 4 k-points): 20 s on 16 vCPUs (AMD EPYC).", "r²SCAN single point, 2 runs (10 atoms): 9 s (36 k-points) and 17 s (144 k-points) on 4 vCPUs (AMD EPYC).", "r²SCAN single point with band energies (10 atoms, 36 k-points, bands at 85 k-points): 10 s on 16 vCPUs (AMD EPYC).", "r²SCAN single point with band energies, 3 runs (10 atoms, 36 k-points): from 11 s (bands at 15 k-points) to 14 s (bands at 33 k-points) on 4 vCPUs (AMD EPYC), summing to 37 s.", "r²SCAN+SOC single point with band energies (10 atoms, 36 k-points, with a search for the band edges over many further k-points): 15 s on 16 vCPUs (AMD EPYC).", "Together these used 16 vCPU-minutes.", "Of these, the runs added for a study of the band edges with spin–orbit coupling (methods run: r²SCAN, r²SCAN+SOC) used 11 vCPU-minutes.", "A calculation may also rest on runs that weren't added for it."]}}